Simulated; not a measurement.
{"film": "amorphous In–Ga–Zn oxide (In:Ga:Zn = 1:1:2)", "defect": "one added H", "method": "Plane-wave PAW DFT in VASP 6.6.1, with the potentials In_d, Ga_d_GW, Zn, O and H, at 450 eV, in a periodic amorphous cell of about 72 metal atoms, made self-consistent at the one k-point (¼, ¼, ¼). Each run begins with a rough one in PBEsol, which in a charged cell gives a BRMIX warning, as it starts from neutral atoms. Every run is a single point at a structure that r²SCAN relaxed in our DFT code, in a cell that a learned potential had quenched. A defect's structure is a minimum from a search about one site. It needn't be the lowest there, nor its charge the stable one. The cell has one defect for about 100 O, and a uniform background cancels any charge. Its O are matched to the perfect film's by the least movement, which also names any vacant site, and a distance from the defect is from the nearest of that site and its H. The O K edge is the absorption of X-rays by one O's 1s electron, in the dipole approximation, as the mean of three polarisations. The cell is made self-consistent, without spin, with a whole 1s electron or half of one taken from that O and from the cell, in the meta-GGA r²SCAN or LAK. With that density held, the empty levels are found at four special k-points. A line's energy is its level, plus the cost in total energy of the whole hole in the same functional, plus one constant for each method, which puts crystalline ZnO's highest peak at 537.6 eV, the median of seven published spectra, which span 1.1 eV. Lines are Gaussians, 1 eV wide at half height, and there are no vibrations or excitations of a second electron. Everything is for 528 to 548 eV. The edge is where the cross-section first reaches 0.25 Mb, the mean energy is weighted by it, and a peak is a maximum that stands out by 3% of the highest. An initial-state shift is the depth of r²SCAN's 1s level with no hole, less the mean in the perfect cell. For that, the levels of the half of the atoms that lie furthest from the defect are aligned with the perfect cell's. The O is the hydroxyl's, or at a vacancy the one within 4 Å whose level the vacancy changes most, up or down. It's compared with the O at the same site of the perfect film. A film's spectrum would be the mean over all its O. The initial-state shifts aren't corrected for the charged defect's periodic images or background. In, Ga and Zn count as bonded to O within 2.65, 2.35 and 2.5 Å, and to H within 2.45, 2.2 and 2.25, and H to O within 1.3.", "film's_making": "The film is modelled by 8 cubic, periodic and stoichiometric cells of 162 atoms, with no surface and no hydrogen of their own. A learned potential cooled each from a melt, at 30 K/ps from 1,900 to 700 K, at no pressure. Most compositions were cooled more slowly, but those like this one then tend to crystallise. r²SCAN relaxed the cells to zero pressure, though a cube keeps a shear stress of about 1 GPa, and aged them: it put a vacancy (neutral, and +2) or a proton at each O, or a hydride beside each metal atom, relaxed, undid that and relaxed again, and kept any form that was over 0.04 eV lower with no O–O or metal–metal bond. A wider search can still find lower ones. A sputtered or ALD film isn't made so, and its structure may differ.", "known_errors": "At three sites in r²SCAN with a whole hole, a 3×3×3 mesh in place of the four k-points changed the cross-section by 1% on average, and moved the edge and peaks by at most 0.1 eV, though a faint peak can come or go. No larger cell was tried, and no second code has repeated a spectrum.", "lab_check": "Six measured peaks of crystalline β-Ga₂O₃, In₂O₃ and Mg(OH)₂ were compared with our nearest ones. On the scale that we had fixed beforehand, from the highest peaks of ZnO and MgO, r²SCAN's with a whole hole were 1.0 eV off on average, or 30% of the peaks' spacing, which misses our bar of 15%. That matched different peaks of MgO, so after seeing the spectra we set the scale here on ZnO alone. On it the miss is 0.5 eV (15%) with a whole hole in either functional, which is no fresh test. Half a hole does as well on the oxides, but gives no separate first peak in the hydroxide. The heights weren't checked, and we found no measured spectrum of a film like these or of a defect.", "series": "O K edges: added H atoms in amorphous In–Ga–Zn oxide (In:Ga:Zn = 1:1:2)", "cell": {"name": "cell 7, site 89", "atoms_with_no_defect": "In18 Ga18 Zn36 O90", "side_Å": 12.91, "film's_density_g/cm³": 5.67}, "charge": "+1", "hydrogen_is": "a hydroxyl", "atoms_within_4_Å_of_the_defect_or_described_below,_by_their_numbers_in_this_cell,_xyz_in_Å": "H 162: 0.00 0.00 0.00; O 109: 0.97 -0.06 0.12; O 150: -1.59 0.25 0.80; Zn 70: 0.97 -1.71 1.26; Zn 37: 1.53 1.80 0.46; O 73: -1.64 -1.66 -1.45; Ga 30: -2.70 -0.69 -0.33; Zn 68: 2.62 -0.18 -1.58; Ga 23: -1.98 1.96 1.54; O 138: 1.79 -1.77 -2.02; O 131: -0.07 -1.51 2.92; O 130: 0.71 -3.30 0.21; O 89: -1.51 2.47 -1.78; O 136: -0.74 3.22 1.10; O 103: 1.63 1.90 2.42; In 11: -2.04 -0.86 2.72; O 120: 3.41 0.86 -0.04; Zn 71: -0.84 -3.38 -0.98; Zn 41: 1.30 0.18 3.43; O 92: 1.51 3.38 -0.63; In 9: -1.41 -1.21 -3.41; O 100: -0.24 0.37 -3.87; O 112: 2.55 -1.19 2.70; O 122: -2.01 1.16 3.22; O 99: -3.42 -1.66 1.14; O 152: -3.71 0.46 -1.35", "O": "atom 109", "is": "a hydroxyl's O", "neighbours_(and_how_many_O_each_metal_has)": "Zn at 1.97 Å (4 O), Zn at 2.00 Å (4 O), Zn at 2.38 Å (4 O); H at 0.982 Å", "from_the_defect_Å": 0.98, "in_the_perfect_film": "Zn at 1.88 Å (4 O), Zn at 1.98 Å (4 O), Zn at 2.01 Å (4 O), In at 2.27 Å (5 O)", "moved_from_there_Å": 0.68, "initial-state_shift_in_r²SCAN_eV": 0.46, "of_which_the_change_from_the_perfect_film_eV": 0.58, "absorption_in_the_perfect_film": {"cross-section_in_Mb_at_every_0.5_eV_from_528_eV": {"r²SCAN, whole hole": "0.00 0.00 0.00 0.00 0.00 0.01 0.06 0.19 0.41 0.73 0.98 1.00 0.89 0.70 0.70 0.81 0.77 0.63 0.54 0.50 0.50 0.53 0.51 0.51 0.52 0.52 0.51 0.47 0.48 0.57 0.61 0.53 0.45 0.41 0.39 0.41 0.45 0.47 0.48 0.44 0.39", "r²SCAN, half a hole": "0.00 0.00 0.00 0.00 0.01 0.05 0.12 0.24 0.41 0.70 1.01 1.06 0.86 0.76 0.83 0.95 0.96 0.82 0.66 0.62 0.63 0.60 0.58 0.61 0.63 0.63 0.56 0.51 0.59 0.70 0.69 0.61 0.53 0.47 0.47 0.51 0.53 0.55 0.52 0.47 0.45", "LAK, whole hole": "0.00 0.00 0.00 0.00 0.00 0.02 0.09 0.25 0.53 0.82 0.93 0.93 0.80 0.65 0.70 0.79 0.70 0.56 0.50 0.47 0.48 0.51 0.49 0.50 0.52 0.52 0.49 0.46 0.48 0.55 0.57 0.50 0.43 0.40 0.39 0.41 0.43 0.44 0.45 0.42 0.38"}, "peaks_in_eV_(and_Mb)": {"r²SCAN, whole hole": "533.3 (1.01), 535.6 (0.82), 538.5 (0.53), 542.9 (0.61), 546.9 (0.48)", "r²SCAN, half a hole": "533.3 (1.09), 535.8 (0.97), 540.2 (0.64), 542.7 (0.71), 546.5 (0.55)", "LAK, whole hole": "533.1 (0.94), 535.5 (0.79), 540.1 (0.52), 542.8 (0.58), 546.9 (0.45)"}, "edge_eV": {"r²SCAN, whole hole": 531.67, "r²SCAN, half a hole": 531.55, "LAK, whole hole": 531.5}, "mean_energy_eV": {"r²SCAN, whole hole": 538.84, "r²SCAN, half a hole": 538.94, "LAK, whole hole": 538.74}}, "absorption_with_the_defect": {"cross-section_in_Mb_at_every_0.5_eV_from_528_eV": {"r²SCAN, whole hole": "0.00 0.00 0.00 0.00 0.00 0.00 0.00 0.01 0.02 0.08 0.18 0.31 0.48 0.66 0.77 0.86 0.97 1.09 1.18 1.16 1.08 0.90 0.77 0.72 0.64 0.62 0.73 0.72 0.62 0.52 0.48 0.49 0.49 0.46 0.42 0.40 0.38 0.36 0.37 0.41 0.40", "r²SCAN, half a hole": "0.00 0.00 0.00 0.00 0.00 0.00 0.01 0.02 0.06 0.13 0.19 0.27 0.40 0.52 0.60 0.68 0.81 0.90 0.91 0.89 0.90 0.95 1.07 1.03 0.84 0.80 0.91 0.94 0.83 0.73 0.72 0.71 0.67 0.63 0.57 0.51 0.45 0.44 0.47 0.49 0.44", "LAK, whole hole": "0.00 0.00 0.00 0.00 0.00 0.00 0.00 0.00 0.02 0.09 0.20 0.34 0.51 0.66 0.76 0.89 1.03 1.14 1.16 1.08 0.96 0.79 0.69 0.69 0.64 0.63 0.73 0.71 0.60 0.50 0.46 0.48 0.48 0.46 0.42 0.41 0.39 0.37 0.37 0.41 0.40"}, "peaks_in_eV_(and_Mb)": {"r²SCAN, whole hole": "537.1 (1.18), 541.2 (0.75)", "r²SCAN, half a hole": "539.2 (1.09), 541.3 (0.95), 547.3 (0.49)", "LAK, whole hole": "536.8 (1.16), 541.2 (0.74)"}, "edge_eV": {"r²SCAN, whole hole": 533.28, "r²SCAN, half a hole": 533.41, "LAK, whole hole": 533.18}, "mean_energy_eV": {"r²SCAN, whole hole": 539.55, "r²SCAN, half a hole": 540.2, "LAK, whole hole": 539.52}}, "change_from_the_perfect_film_eV": {"edge": {"r²SCAN, whole hole": 1.61, "r²SCAN, half a hole": 1.86, "LAK, whole hole": 1.68}, "mean energy": {"r²SCAN, whole hole": 0.7, "r²SCAN, half a hole": 1.26, "LAK, whole hole": 0.78}}, "run_times": ["r²SCAN ground state, with core levels and field gradients, in VASP, 2 runs (162 to 163 atoms): 632 to 710 s each on 16 vCPUs (AMD EPYC).", "r²SCAN single point with a core hole, and its absorption at that density, in VASP, 2 runs (162 to 163 atoms): 2,024 to 2,146 s each on 16 vCPUs (AMD EPYC, Intel Xeon).", "r²SCAN single point with half a core hole, and its absorption at that density, in VASP, 2 runs (162 to 163 atoms): 3,051 to 3,157 s each on 16 vCPUs (AMD EPYC, Intel Xeon).", "LAK single point with a core hole, and its absorption at that density, in VASP, 2 runs (162 to 163 atoms): 1,722 to 2,919 s each on 16 vCPUs (AMD EPYC).", "LAK ground state, with core levels and field gradients, in VASP, 2 runs (162 to 163 atoms): 796 to 822 s each on 16 vCPUs (AMD EPYC)."]}